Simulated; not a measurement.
{"formula": "CaLaNpO6", "space_group": "P-31c", "property": "relaxed structure and formation energy", "method": {"name": "r²SCAN", "program": "dft", "known_error": "On compounds of Pa to Cm in our tests, with or without rVV10, it missed over 50 measured formation enthalpies by 0.07 to 0.08 eV per atom and 147 volumes by 2.2% on average."}, "notes": ["A learned potential took the relaxation's first steps, and DFT finished it. No distortion of lower symmetry was looked for, except any that an order of spins or orbitals brings, so the crystal may be unstable against one.", "The values with spin–orbit coupling rest on a further run, with no atom moved. All the others leave it out. With Pa to Cm we haven't tested the coupling's effect on the formation energy against measurement, and it can differ much between functionals and between programs.", "The hull is built from a list of measured and predicted phases of these elements, in the same method. Most of those were relaxed by a learned potential and then loosely by DFT, which in a few left the potential's cell as it was.", "In our tests the cohesive energies of Th to Cm missed by up to 1 eV per atom.", "Our list of phases has no other structure of this formula, so none was compared.", "Neptunium has no stable isotope, so this crystal is radioactive.", "Where empty 5f levels set the gap, that in r²SCAN can be far narrower than a hybrid functional's, and we haven't tested it against measurement.", "With spin–orbit coupling a gap in r²SCAN is usually too narrow, so it needn't be nearer the real one than the gap without."], "values": {"formation_energy_eV_per_atom": -3.162, "energy_above_hull_meV_per_atom": 74, "cohesive_energy_eV_per_atom": 6.21, "band_gap_eV": 1.34, "gap_is_direct": true, "least_direct_gap_eV": 1.34, "density_g_per_cm3": 6.02, "volume_Å3_per_atom": 15.7, "magnetic_order": "none", "formation_energy_with_spin_orbit_eV_per_atom": -3.208, "band_gap_with_spin_orbit_eV": 1.06, "least_direct_gap_with_spin_orbit_eV": 1.06, "dimensions_of_bonding": 3, "is_polar": false, "nearest_neighbours_Å": {"Np–O": 2.01, "Ca–O": 2.32, "La–O": 2.46}, "neighbours": {"Ca": "6 O at 2.32 Å [CaO₆ octahedron, angles 73 to 100°]", "La": "6 O at 2.46 Å [LaO₆ octahedron]", "Np": "6 O at 2.01 Å [NpO₆ octahedron, angles 87 to 93°]", "O": "1 Np at 2.01 Å, 1 Ca at 2.32 Å and 1 La at 2.46 Å"}, "shortest_distances_of_other_pairs_Å": {"Ca–Np": 3.34}, "lowest_mixture_of_other_formulas": [{"formula": "La2NpO6", "space_group": "Cc", "share_of_atoms": 0.5, "formation_energy_eV_per_atom": -3.532, "structure_is_by_analogy": true}, {"formula": "Ca2NpO5", "space_group": "P2_1/c", "share_of_atoms": 0.444, "formation_energy_eV_per_atom": -3.302, "structure_is_by_analogy": true}, {"formula": "O2", "space_group": "C2/m", "share_of_atoms": 0.056, "formation_energy_eV_per_atom": -0.028, "structure_is_from": "the Materials Project"}], "energy_above_that_mixture_meV_per_atom": 74}, "structure": {"cell": {"a": 5.78, "c": 9.768}, "sites": [["Ca", "2c", "1/3", "2/3", 0.25], ["La", "2b", 0, 0, 0], ["Np", "2d", "2/3", "1/3", 0.25], ["O", "12i", 0.0403, 0.3744, 0.638]], "relaxed_in": "r²SCAN", "before_relaxation": {"source": "a calculated one from the Alexandria database", "space_group": "P-31c", "cell": {"a": 5.811, "c": 9.853}, "sites": [["Ca", "2c", "1/3", "2/3", 0.25], ["La", "2b", 0, 0, 0], ["Np", "2d", "2/3", "1/3", 0.25], ["O", "12i", 0.0409, 0.3729, 0.6378]]}}, "notes_on_the_results": {"notes": ["Through its 6 O, Ca shares edges with 3 Np, and corners with 6 La. Through its 6 O, La shares corners with 6 Ca and 6 Np. Through its 6 O, Np shares edges with 3 Ca, and corners with 6 La.", "The formation energy is relative to fcc Ca, double hcp La, α-Np and O₂ molecules.", "No moments survive from a start with parallel spins.", "The band gap is direct, at Γ. The conduction bands are as low at A, to within 0.01 eV."]}, "run_times": {"relaxation_and_ground_state": ["The learned potential PET-OMat, first guess at the structure, which DFT may not use (18 atoms): 9 s on 4 vCPUs (Intel Xeon).", "r²SCAN single point, 3 runs (18 atoms): from 9 s (32 k-points) to 39 s (48 k-points, spin-polarised) on 4 vCPUs, summing to 67 s.", "r²SCAN single point (18 atoms, 48 k-points, spin-polarised): 33 s on 16 vCPUs (Intel Xeon).", "r²SCAN relaxation (18 atoms, 48 k-points, 5 steps): 28 s on 4 vCPUs (AMD EPYC).", "r²SCAN single point with band energies (18 atoms, 48 k-points, bands at 50 k-points): 6 s on 16 vCPUs (Intel Xeon).", "r²SCAN single point with band energies (18 atoms, 48 k-points, bands at 33 k-points): 20 s on 4 vCPUs (Intel Xeon).", "r²SCAN+SOC single point with band energies, 2 runs (18 atoms, 32 k-points): 35 s (bands at 10 k-points) and 1.9 min (with a search for the band edges over many further k-points) on 16 vCPUs (Intel Xeon).", "Together these used 58 vCPU-minutes."]}}